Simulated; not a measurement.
{"formula": "HfV2O7", "space_group": "Pa-3", "property": "vacancy", "of": {"defect": "O vacancy", "site": ["O", "24d", 0.0634, 0.7039, 0.4078], "charge": 0}, "method": {"name": "r²SCAN supercell, relaxed in a fixed cell", "program": "dft", "known_error": "In 25 pure metals the vacancy's energy was 0.3 eV from the measured one on average and up to 1.1 eV off, and O's in twelve oxides 0.8 eV and up to 1.9; no alloy or metallic compound was checked, and of magnetic compounds only two oxides, whose O vacancies were 0.3 and 0.9 eV too high."}, "notes": ["It is in a supercell of 80 atoms that repeats every 12.6 Å.", "In the compound the chemical potential of O is at most its element's, and wherever it is lower, the vacancy costs less by as much.", "Only the neutral defect was calculated, though in a crystal with a gap a charged one may cost less.", "An element's sites are numbered in the order in which the structure lists them.", "The values leave out spin–orbit coupling.", "The remaining notes are on the crystal's structure and ground state.", "In our tests on thirteen oxides of pentavalent V, the gap in r²SCAN was from 13% narrower than the measured one to 30% wider, and more often wider."], "structure": {"cell": {"a": 8.874}, "sites": [["Hf", "4a", 0, 0, 0], ["V", "8c", 0.3854, 0.3854, 0.3854], ["O", "4b", 0.5, 0.5, 0.5], ["O", "24d", 0.0634, 0.7039, 0.4078]], "relaxed_in": "r²SCAN", "starting_structure": "a calculated one from the Materials Project"}, "values": {"formation_energy_with_its_atom_put_in_its_element_eV": 5.04, "the_same_with_no_atom_moved_eV": 5.88, "element_as": "O₂ molecules", "change_of_net_moment_muB": 2.0}, "ground_state": {"method": "r²SCAN", "program": "dft", "energy_above_hull_meV_per_atom": 0, "magnetic_order": "none"}, "notes_on_the_results": {"notes": ["Of the sites that DFT relaxed, the cheapest is O2.", "Relaxing moves the nearest atom, V, by 0.20 Å outwards.", "The crystal's gap in r²SCAN is 3.05 eV, and the vacancy leaves 1.0 electrons in it, about 2.0 eV above the valence band, and 1.0 electrons in levels about 0.2 eV under the conduction band. In so small a cell, the vacancy's energy can lie 0.5 eV from a lone one's.", "A learned potential (PET-OMat) finds the crystal itself ready to distort, which may be its own error, so DFT started from the undistorted crystal. Other minima weren't looked for, and one may be lower. Also relaxed: O1, 0.08 eV higher (its largest move is O's 0.34 Å, its shortest new contact is V–V at 2.98 Å and its highest filled level lies about 1.6 eV above the valence band)."]}, "run_times": {"this_property": ["The learned potential PET-OMat, relaxations of a supercell with a vacancy (79 atoms, 2 defect positions): 3.5 min on 16 vCPUs (AMD EPYC).", "r²SCAN relaxation in a fixed cell, 4 runs (2×2×2 k-mesh): from 30 s (79 atoms, 6 steps) to 3.8 min (79 atoms, spin-polarised, 8 steps) on 16 vCPUs (AMD EPYC), summing to 6.9 min.", "r²SCAN single point, 9 runs: from 18 s (79 atoms, 16 k-points) to 92 s (79 atoms, 16 k-points, spin-polarised) on 16 vCPUs (AMD EPYC), summing to 8.4 min.", "r²SCAN single point, 2 runs (40 atoms): 19 s (16 k-points) and 23 s (32 k-points) on 4 vCPUs (AMD EPYC).", "Together these used 5.1 vCPU-hours.", "Its runs, timed or not, include those on the perfect crystal, but not any shared ones behind its element's energy."]}}